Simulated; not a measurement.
{"material": "Y₀.₅Bi₀.₅LuO₃/BaHf₀.₇₅Sn₀.₂₅O₃ on BaSnO₃(001)", "family": "junctions of perovskite oxides", "design": {"substrate": "BaSnO3", "face": "001", "first": "Y0.5Bi0.5LuO3", "second": "BaHf0.75Sn0.25O3"}, "junction": "Y₀.₅Bi₀.₅LuO₃/BaHf₀.₇₅Sn₀.₂₅O₃ on BaSnO₃(001)", "structure": "perovskite", "substrate": "BaSnO₃", "face": "(001)", "method": {"program": "dft", "version": "0.2.0 for most permittivities and relaxations of superlattices", "settings": "PAW at 520 eV. Each layer is relaxed in r²SCAN as a strained bulk crystal. Its band edges are those of a dielectric-dependent hybrid, which is PBE0 with its share of exact exchange set once to the inverse of the layer's electronic permittivity in r²SCAN. r²SCAN adds the shifts from a finer k-mesh and from spin–orbit coupling. The potentials at the atoms of an r²SCAN superlattice line up the two layers, whose middles are held while the interfaces relax, and the barriers are the mean of its two interfaces'."}, "check_against_measurements": {"summary": "The barrier for holes was compared with five measured junctions (Schafranek et al., 2011; Treske et al., 2015; Baniecki et al., 2017; Kim et al., 2019; Hoffmann et al., 2026), which are too few for a verdict. Two of the five are photoemission values that their authors think 0.3 and 0.4 eV too small, and two more junctions were left out since laboratories disagree. Its mean error was 0.58 eV in a value, more than the measured values' mean size of 0.34 eV, and 0.43 eV in a change between two junctions, which beats predicting no change (0.73 eV) only through one of the five. Two barriers calculated as 1.1 eV were measured as 0.16 and 0.30 eV, and one calculated as −0.54 eV as 0.15 eV. HSE06, which hadn't been chosen beforehand, did better on the same five, with 0.37 eV in a value and 0.16 eV in a change. The barrier for electrons did worse than predicting no change, with a mean error of 1.2 eV on six junctions, whose values were derived from valence offsets and gaps, or from tunnelling fits that their authors call underestimates (Kim et al., 2017 and 2019; Cho et al., 2021). Alloys and the gaps are unchecked.", "properties": {"barrier for holes": {"bar": "missed, with too few cases, an error in a change of 0.43 eV, against a bar of 0.35 and 0.73 for predicting no change, and an error in a value of 0.58 eV, against a bar of 0.17", "least_change_taken_as_resolved": "0.75 eV"}}, "failed": {"barrier for electrons": "an error in a change of 0.83 eV, against a bar of 0.13 and 0.27 for predicting no change"}}, "warnings": "An alloy is one small ordered cell, the interfaces are undoped, and the atoms don't vibrate. Whether a layer could be grown, or would relax its strain, separate or take another structure, is untested. Each bulk layer keeps a centre of inversion, so a ferroelectric is calculated unpolarised. The superlattice's free planes can polarise. In five junctions with a titanate, barring their moves in the plane changed the r²SCAN line-up by up to 0.05 eV. Relaxed in the DFT code's r²SCAN, eleven alloys' lattice constants lay from 0.1% below to 0.8% above the interpolated ones, so an alloy's strains can be out by that much. Two B cations in equal amounts are in rock-salt order, whose gap may be far from a random alloy's. The layers share an AO plane at one interface and a BO₂ plane at the other, and the barriers are the mean of the two. Those planes leave no charge even where the cations' valences differ, so any electron gas is left out.", "definitions": "The barrier for electrons is the second layer's conduction edge less the first's, and that for holes is the first's valence edge less the second's. Of the four methods, the last is the result, and the only one that the check against measurements speaks of. The substrate only sets the lattice in the plane. Strain is positive under tension, against a lattice that in an alloy is interpolated linearly between calculated ones.", "barriers_from_the_first_layer_into_the_second_eV": {"r²SCAN": {"electrons": -0.318, "holes": 1.131}, "HSE06": {"electrons": -0.241, "holes": 1.33}, "dielectric-dependent hybrid": {"electrons": -0.171, "holes": 1.457}, "that hybrid with spin–orbit coupling": {"electrons": 0.419, "holes": 1.485}}, "calculated_alignment": "straddling (type I)", "layers": [{"material": "Y₀.₅Bi₀.₅LuO₃", "is_an_ordered_model_of_an_alloy": true, "strains_along_the_cell_vectors_in_the_plane_percent": [0.4, 0.4], "principal_strains_in_the_plane_percent": [0.4, 0.4], "strain_along_the_growth_percent": -0.35, "mean_bonds_A": {"Lu–O": 2.221}, "mean_B_O_B_angles_degrees": {"in the plane": 137.6, "across the plane": 133.3}, "electronic_permittivity_r2scan": 4.8, "share_of_exact_exchange": 0.208, "orbitals_of_the_edges_r2scan": {"valence": {"O 2p": 0.799, "Lu 4f": 0.05, "Bi 6s": 0.141}, "conduction": {"O 2s": 0.101, "O 2p": 0.195, "Lu 6s": 0.025, "Lu 5d": 0.124, "Y 4d": 0.057, "Bi 6p": 0.491}}, "gap_eV": {"r²SCAN": 3.64, "HSE06": 4.378, "dielectric-dependent hybrid": 4.786, "that hybrid with spin–orbit coupling": 4.136}, "structure_before_relaxing_A": {"symbols": ["O", "O", "O", "O", "O", "O", "O", "O", "O", "O", "O", "O", "Lu", "Lu", "Lu", "Lu", "Y", "Bi", "Y", "Bi"], "cell": [[5.842, 0.0, 0.0], [0.0, 5.842, 0.0], [0.0, 0.0, 8.209546]], "positions": [[1.31445, 1.60655, -0.205246], [4.23545, 1.31445, 0.205246], [1.60655, 4.52755, -0.205246], [4.52755, 4.23545, 0.205246], [0.292089, 0.0, 2.052387], [2.628911, 2.921, 2.052387], [1.31445, 1.60655, 4.310019], [4.23545, 1.31445, 3.899527], [1.60655, 4.52755, 4.310019], [4.52755, 4.23545, 3.899527], [-0.292089, 0.0, 6.15716], [3.213089, 2.921, 6.15716], [0.0, 0.0, 0.0], [2.921, 2.921, 0.0], [0.0, 0.0, 4.104773], [2.921, 2.921, 4.104773], [2.921, 0.0, 2.052387], [0.0, 2.921, 2.052387], [2.921, 0.0, 6.15716], [0.0, 2.921, 6.15716]]}, "structure_after_relaxing_A": {"symbols": ["O", "O", "O", "O", "O", "O", "O", "O", "O", "O", "O", "O", "Lu", "Lu", "Lu", "Lu", "Y", "Bi", "Y", "Bi"], "cell": [[5.842, 0.0, 0.0], [0.0, 5.842, 0.0], [0.0, 0.0, 8.199968]], "positions": [[1.106171, 1.811607, 7.586835], [3.934939, 1.037364, 0.528715], [1.907061, 4.804636, 7.671253], [4.735829, 4.030393, 0.613133], [0.83945, 0.251443, 2.049992], [2.132865, 3.339735, 2.049992], [1.106171, 1.811607, 4.713118], [3.934939, 1.037364, 3.571269], [1.907061, 4.804636, 4.628699], [4.735829, 4.030393, 3.486851], [5.00255, -0.251443, 6.149976], [3.709135, 2.502265, 6.149976], [0.0, 0.0, 0.0], [2.921, 2.921, 0.0], [0.0, 0.0, 4.099984], [2.921, 2.921, 4.099984], [2.960993, -0.272133, 2.049992], [-0.068429, 2.733714, 2.049992], [2.881007, 0.272133, 6.149976], [0.068429, 3.108286, 6.149976]]}}, {"material": "BaHf₀.₇₅Sn₀.₂₅O₃", "is_an_ordered_model_of_an_alloy": true, "strains_along_the_cell_vectors_in_the_plane_percent": [-0.83, -0.83], "principal_strains_in_the_plane_percent": [-0.83, -0.83], "strain_along_the_growth_percent": 0.44, "mean_bonds_A": {"Hf–O": 2.076, "Sn–O": 2.069}, "mean_B_O_B_angles_degrees": {"in the plane": 179.9, "across the plane": 179.9}, "electronic_permittivity_r2scan": 4.27, "share_of_exact_exchange": 0.234, "orbitals_of_the_edges_r2scan": {"valence": {"O 2p": 1.0}, "conduction": {"Hf 5d": 0.996}}, "gap_eV": {"r²SCAN": 4.454, "HSE06": 5.467, "dielectric-dependent hybrid": 6.072, "that hybrid with spin–orbit coupling": 6.04}, "structure_before_relaxing_A": {"symbols": ["O", "O", "O", "O", "O", "O", "O", "O", "O", "O", "O", "O", "Hf", "Hf", "Hf", "Sn", "Ba", "Ba", "Ba", "Ba"], "cell": [[5.842, 0.0, 0.0], [0.0, 5.842, 0.0], [0.0, 0.0, 8.372856]], "positions": [[1.31445, 1.60655, -0.209325], [4.23545, 1.31445, 0.209325], [1.60655, 4.52755, -0.209325], [4.52755, 4.23545, 0.209325], [0.292095, 0.0, 2.093214], [2.628905, 2.921, 2.093214], [1.31445, 1.60655, 4.395753], [4.23545, 1.31445, 3.977103], [1.60655, 4.52755, 4.395753], [4.52755, 4.23545, 3.977103], [-0.292095, 0.0, 6.279642], [3.213095, 2.921, 6.279642], [0.0, 0.0, 0.0], [2.921, 2.921, 0.0], [0.0, 0.0, 4.186428], [2.921, 2.921, 4.186428], [2.921, 0.0, 2.093214], [0.0, 2.921, 2.093214], [2.921, 0.0, 6.279642], [0.0, 2.921, 6.279642]]}, "structure_after_relaxing_A": {"symbols": ["O", "O", "O", "O", "O", "O", "O", "O", "O", "O", "O", "O", "Hf", "Hf", "Hf", "Sn", "Ba", "Ba", "Ba", "Ba"], "cell": [[5.842, 0.0, 0.0], [0.0, 5.842, 0.0], [-2.5e-05, 3.7e-05, 8.367918]], "positions": [[1.458509, 1.462776, 8.367175], [4.379283, 1.458553, 0.000697], [1.462691, 4.383484, 8.367222], [4.383465, 4.379261, 0.000743], [0.000929, 3.2e-05, 2.095157], [2.920005, 2.920977, 2.097269], [1.465547, 1.463898, 4.184698], [4.378092, 1.465564, 4.183274], [1.463883, 4.376473, 4.184644], [4.376427, 4.378139, 4.18322], [5.841046, 5e-06, 6.272761], [2.92197, 2.921059, 6.270649], [0.0, -0.0, -0.0], [2.921, 2.921, -0.0], [-1.3e-05, 1.8e-05, 4.183959], [2.920987, 2.921018, 4.183959], [2.920969, 2e-05, 2.098529], [-1.2e-05, 2.921006, 2.098456], [2.921005, 1.7e-05, 6.26939], [-1.3e-05, 2.92103, 6.269462]]}}], "superlattice": {"thicknesses_A": {"BaHf₀.₇₅Sn₀.₂₅O₃": 23.0, "Y₀.₅Bi₀.₅LuO₃": 26.6}, "atoms_held": [1, 3, 6, 8, 11, 14, 17, 20, 23, 26, 29, 31, 34, 36, 39, 42, 45, 48, 51, 53, 56, 59, 63, 66, 70, 73, 76, 79, 82, 85, 89, 92, 95, 98, 102, 105, 108, 111, 115, 118], "structure_before_relaxing_A": {"symbols": ["O", "O", "O", "O", "O", "O", "O", "O", "O", "O", "O", "O", "O", "O", "O", "O", "O", "O", "O", "O", "O", "O", "O", "O", "O", "O", "O", "O", "O", "O", "O", "O", "O", "Hf", "Hf", "Hf", "Hf", "Hf", "Hf", "Hf", "Hf", "Sn", "Sn", "Sn", "Ba", "Ba", "Ba", "Ba", "Ba", "Ba", "Ba", "Ba", "Ba", "Ba", "Ba", "O", "O", "O", "O", "O", "O", "O", "O", "O", "O", "O", "O", "O", "O", "O", "O", "O", "O", "O", "O", "O", "O", "O", "O", "O", "O", "O", "O", "O", "O", "O", "O", "O", "O", "O", "O", "O", "O", "O", "Lu", "Lu", "Lu", "Lu", "Lu", "Lu", "Lu", "Lu", "Lu", "Lu", "Lu", "Lu", "Lu", "Y", "Y", "Y", "Bi", "Bi", "Bi", "Y", "Y", "Y", "Y", "Bi", "Bi", "Bi"], "cell": [[5.842, 0.0, 0.0], [0.0, 5.842, 0.0], [-6.9e-05, 0.000102, 49.66167]], "positions": [[1.458465, 1.462841, 49.660927], [1.458509, 1.462776, 8.367175], [1.458484, 1.462813, 16.735093], [4.379258, 1.45859, 8.368615], [4.379233, 1.458627, 16.736533], [1.462647, 4.383549, 49.660974], [1.462691, 4.383484, 8.367222], [1.462666, 4.383521, 16.73514], [4.38344, 4.379298, 8.368661], [4.383415, 4.379335, 16.736579], [0.000929, 3.2e-05, 2.095157], [0.000904, 6.9e-05, 10.463075], [0.000879, 0.000106, 18.830993], [2.920005, 2.920977, 2.097269], [2.91998, 2.921014, 10.465187], [2.919955, 2.921051, 18.833105], [1.465547, 1.463898, 4.184698], [1.465522, 1.463935, 12.552616], [1.465497, 1.463972, 20.920534], [4.378092, 1.465564, 4.183274], [4.378067, 1.465601, 12.551192], [4.378042, 1.465638, 20.91911], [1.463883, 4.376473, 4.184644], [1.463858, 4.37651, 12.552562], [1.463833, 4.376547, 20.92048], [4.376427, 4.378139, 4.18322], [4.376402, 4.378176, 12.551138], [4.376377, 4.378213, 20.919056], [5.841046, 5.842005, 6.272761], [5.841021, 4.2e-05, 14.640679], [2.92197, 2.921059, 6.270649], [2.921945, 2.921096, 14.638567], [2.92192, 2.921133, 23.006485], [0.0, 0.0, -0.0], [5.841975, 3.7e-05, 8.367918], [5.84195, 7.4e-05, 16.735836], [2.920975, 2.921037, 8.367918], [2.92095, 2.921074, 16.735836], [5.841987, 1.8e-05, 4.183959], [5.841962, 5.5e-05, 12.551877], [5.841937, 9.2e-05, 20.919795], [2.920987, 2.921018, 4.183959], [2.920962, 2.921055, 12.551877], [2.920937, 2.921092, 20.919795], [2.920969, 2e-05, 2.098529], [2.920944, 5.7e-05, 10.466447], [2.920919, 9.4e-05, 18.834365], [5.841988, 2.921006, 2.098456], [5.841963, 2.921043, 10.466374], [5.841938, 2.92108, 18.834292], [2.921005, 1.7e-05, 6.26939], [2.92098, 5.4e-05, 14.637308], [5.841987, 2.92103, 6.269462], [5.841962, 2.921067, 14.63738], [5.841937, 2.921104, 23.005298], [1.106102, 1.811709, 24.448633], [1.106102, 1.811709, 32.648601], [1.106102, 1.811709, 40.848569], [3.93487, 1.037466, 25.590481], [3.93487, 1.037466, 33.790449], [3.93487, 1.037466, 41.990417], [3.934939, 1.037364, 0.528715], [1.906992, 4.804738, 24.533051], [1.906992, 4.804738, 32.733019], [1.906992, 4.804738, 40.932987], [4.73576, 4.030495, 25.674899], [4.73576, 4.030495, 33.874867], [4.73576, 4.030495, 42.074835], [4.735829, 4.030393, 0.613133], [0.839381, 0.251545, 27.111758], [0.839381, 0.251545, 35.311726], [0.839381, 0.251545, 43.511694], [2.132796, 3.339837, 27.111758], [2.132796, 3.339837, 35.311726], [2.132796, 3.339837, 43.511694], [1.106102, 1.811709, 29.774884], [1.106102, 1.811709, 37.974852], [1.106102, 1.811709, 46.17482], [3.93487, 1.037466, 28.633035], [3.93487, 1.037466, 36.833003], [3.93487, 1.037466, 45.032971], [1.906992, 4.804738, 29.690465], [1.906992, 4.804738, 37.890433], [1.906992, 4.804738, 46.090401], [4.73576, 4.030495, 28.548617], [4.73576, 4.030495, 36.748585], [4.73576, 4.030495, 44.948553], [5.002481, 5.590659, 23.011774], [5.002481, 5.590659, 31.211742], [5.002481, 5.590659, 39.41171], [5.002481, 5.590659, 47.611678], [3.709066, 2.502367, 31.211742], [3.709066, 2.502367, 39.41171], [3.709066, 2.502367, 47.611678], [5.841931, 0.000102, 25.061766], [5.841931, 0.000102, 33.261734], [5.841931, 0.000102, 41.461702], [2.920931, 2.921102, 25.061766], [2.920931, 2.921102, 33.261734], [2.920931, 2.921102, 41.461702], [2.921, 2.921, -0.0], [5.841931, 0.000102, 29.16175], [5.841931, 0.000102, 37.361718], [5.841931, 0.000102, 45.561686], [2.920931, 2.921102, 29.16175], [2.920931, 2.921102, 37.361718], [2.920931, 2.921102, 45.561686], [2.960924, 5.569969, 27.111758], [2.960924, 5.569969, 35.311726], [2.960924, 5.569969, 43.511694], [5.773502, 2.733816, 27.111758], [5.773502, 2.733816, 35.311726], [5.773502, 2.733816, 43.511694], [2.880938, 0.272235, 23.011774], [2.880938, 0.272235, 31.211742], [2.880938, 0.272235, 39.41171], [2.880938, 0.272235, 47.611678], [0.06836, 3.108388, 31.211742], [0.06836, 3.108388, 39.41171], [0.06836, 3.108388, 47.611678]]}, "structure_after_relaxing_A": {"symbols": ["O", "O", "O", "O", "O", "O", "O", "O", "O", "O", "O", "O", "O", "O", "O", "O", "O", "O", "O", "O", "O", "O", "O", "O", "O", "O", "O", "O", "O", "O", "O", "O", "O", "Hf", "Hf", "Hf", "Hf", "Hf", "Hf", "Hf", "Hf", "Sn", "Sn", "Sn", "Ba", "Ba", "Ba", "Ba", "Ba", "Ba", "Ba", "Ba", "Ba", "Ba", "Ba", "O", "O", "O", "O", "O", "O", "O", "O", "O", "O", "O", "O", "O", "O", "O", "O", "O", "O", "O", "O", "O", "O", "O", "O", "O", "O", "O", "O", "O", "O", "O", "O", "O", "O", "O", "O", "O", "O", "O", "Lu", "Lu", "Lu", "Lu", "Lu", "Lu", "Lu", "Lu", "Lu", "Lu", "Lu", "Lu", "Lu", "Y", "Y", "Y", "Bi", "Bi", "Bi", "Y", "Y", "Y", "Y", "Bi", "Bi", "Bi"], "cell": [[5.842, 0.0, 0.0], [0.0, 5.842, 0.0], [-6.9e-05, 0.000102, 49.66167]], "positions": [[1.087128, 1.734984, 49.213897], [1.458509, 1.462776, 8.367175], [1.404481, 1.497868, 16.716772], [4.379258, 1.45859, 8.368615], [4.331437, 1.412255, 16.753384], [1.758135, 4.812688, 49.19225], [1.462691, 4.383484, 8.367222], [1.493794, 4.414874, 16.700725], [4.38344, 4.379298, 8.368661], [4.412929, 4.330216, 16.763135], [0.125407, 0.018849, 2.050252], [0.000904, 6.9e-05, 10.463075], [0.044926, -0.039119, 18.835193], [2.772174, 2.942493, 2.133864], [2.91998, 2.921014, 10.465187], [2.825656, 2.896845, 18.837319], [1.479563, 1.414665, 4.258008], [1.465522, 1.463935, 12.552616], [1.654441, 1.201241, 21.106888], [4.384722, 1.465059, 4.152628], [4.378067, 1.465601, 12.551192], [4.513908, 1.567949, 20.735305], [1.4135, 4.335102, 4.26542], [1.463858, 4.37651, 12.552562], [1.296008, 4.188876, 20.954785], [4.349421, 4.384797, 4.153203], [4.376402, 4.378176, 12.551138], [4.157808, 4.526052, 20.94802], [5.80363, 5.839125, 6.272944], [5.841021, 4.2e-05, 14.640679], [2.947987, 2.915448, 6.275481], [2.921945, 2.921096, 14.638567], [3.126221, 2.545851, 22.933486], [-0.106833, 0.00378, -0.082119], [5.841975, 3.7e-05, 8.367918], [5.839038, -0.006916, 16.736032], [2.920975, 2.921037, 8.367918], [2.904868, 2.912764, 16.732225], [5.840103, -0.018797, 4.1838], [5.841962, 5.5e-05, 12.551877], [5.830879, -0.014059, 20.929088], [2.899905, 2.907892, 4.192317], [2.920962, 2.921055, 12.551877], [2.912135, 2.892343, 20.918051], [2.889615, -0.02695, 2.160997], [2.920944, 5.7e-05, 10.466447], [2.915864, -0.013669, 18.850576], [5.832173, 2.870103, 2.186303], [5.841963, 2.921043, 10.466374], [5.823454, 2.921162, 18.788775], [2.918331, -0.006752, 6.276377], [2.92098, 5.4e-05, 14.637308], [5.833159, 2.911236, 6.280069], [5.841962, 2.921067, 14.63738], [5.831475, 3.001318, 22.942684], [0.958692, 1.999361, 24.980655], [1.106102, 1.811709, 32.648601], [1.116038, 1.809984, 40.840122], [3.918345, 0.998081, 25.273059], [3.93487, 1.037466, 33.790449], [3.967738, 1.064723, 42.00418], [4.011164, 1.040491, 0.136862], [1.975465, 4.867246, 24.367798], [1.906992, 4.804738, 32.733019], [1.905764, 4.802188, 40.91832], [4.738456, 4.084528, 25.583797], [4.73576, 4.030495, 33.874867], [4.710925, 4.066144, 42.102719], [4.845846, 4.007576, 0.128578], [0.936357, 0.234292, 27.139496], [0.839381, 0.251545, 35.311726], [0.898039, 0.271349, 43.505077], [2.168535, 3.435545, 27.110908], [2.132796, 3.339837, 35.311726], [2.125558, 3.354753, 43.509432], [1.159457, 1.833042, 29.779569], [1.106102, 1.811709, 37.974852], [1.228563, 1.73512, 46.300866], [4.011681, 1.145494, 28.506955], [3.93487, 1.037466, 36.833003], [4.030629, 1.082527, 45.003964], [1.885452, 4.80302, 29.758505], [1.906992, 4.804738, 37.890433], [1.979711, 4.824706, 46.100886], [4.652681, 4.193239, 28.441976], [4.73576, 4.030495, 36.748585], [4.761627, 4.051502, 44.961849], [5.38495, 5.876529, 22.955684], [5.000332, 5.619091, 31.203512], [5.002481, 5.590659, 39.41171], [5.093468, 5.638096, 47.600333], [3.730976, 2.515742, 31.205638], [3.709066, 2.502367, 39.41171], [3.687487, 2.552434, 47.569027], [6.010903, 0.006798, 25.113344], [5.841931, 0.000102, 33.261734], [5.863461, 0.005825, 41.462444], [2.877068, 2.94925, 25.084095], [2.920931, 2.921102, 33.261734], [2.911534, 2.927476, 41.466142], [2.960366, 2.980589, -0.033671], [5.872515, 0.02529, 29.156168], [5.841931, 0.000102, 37.361718], [5.928144, 0.012509, 45.538781], [2.983378, 2.978174, 29.156386], [2.920931, 2.921102, 37.361718], [2.90599, 2.926309, 45.542736], [3.113187, 5.592074, 27.077761], [2.960924, 5.569969, 35.311726], [3.022963, 5.574874, 43.525083], [5.880667, 2.749615, 27.011545], [5.773502, 2.733816, 35.311726], [5.738928, 2.738602, 43.511181], [3.179652, 0.276925, 23.049914], [2.875016, 0.290636, 31.234709], [2.880938, 0.272235, 39.41171], [2.878547, 0.332055, 47.630027], [0.115885, 3.123919, 31.199314], [0.06836, 3.108388, 39.41171], [0.010215, 3.114279, 47.70817]]}}, "run_times": ["r²SCAN relaxation of a strained layer in the DFT code, 4 runs (20 atoms): 62 to 108 s each on 16 vCPUs (AMD EPYC, Intel Xeon).", "r²SCAN bands and permittivity of a strained layer in the DFT code, 2 runs (20 atoms): 335 to 711 s each on 16 vCPUs (AMD EPYC, Intel Xeon).", "r²SCAN, HSE06, dielectric-dependent hybrid and spin–orbit levels of a strained layer in the DFT code, 2 runs (20 atoms): 442 to 573 s each on 16 vCPUs (Intel Xeon).", "r²SCAN relaxation of the superlattice (120 atoms): 2,797 s on 16 vCPUs (AMD EPYC)."]}